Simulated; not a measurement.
{"formula": "LaTiTaIr2", "space_group": "I-4m2", "property": "optical response and colour of a metal", "method": {"name": "r²SCAN", "program": "dft", "known_error": "In our tests on 21 metals, its reflectance near 633 nm missed the measured one by 4 percentage points in the median, but by 19 to 28 in copper, TiN and AuAl₂, and in an earlier test by 38 in VN."}, "notes": ["The spectrum is that of independent particles, without local fields or spin–orbit coupling. The free electrons' damping isn't calculated, but taken as 0.1 eV. The transitions between bands are smeared by 0.1 eV, and their lifetimes, which would smooth peaks and dips, are left out.", "A reflectance is a flat surface's at normal incidence, and the colour is that of its mirror reflection in daylight. They and ε are means over polarisations. The film is free-standing and has that mean ε, and the sunlight is AM1.5G. The sphere is far smaller than the wavelength, and a value for a range is a mean over photon energy. The dip is the lowest clear local minimum from 390 to 750 nm, and its place is only rough.", "r²SCAN misplaces the f levels of La, so the transitions from or to them are unreliable.", "The lowest plasmon is taken as the first energy at which ε₁ rises through zero with an ε₂ under 2, or under 5 if that zero is sharp. The strongest peak of energy loss can lie far higher. Over 8 eV ε₁ often grazes zero, so the plasmon can be many eV wide, and another zero could have counted. Its energy hasn't been tested against measurement."], "values": {"unscreened_plasma_energy_of_free_electrons_eV": 3.96, "least_unscreened_plasma_energy_over_polarisations_eV": 2.9, "polarisation_of_plasmon_and_onset": "across c", "lowest_plasmon_eV": 13.11, "interband_onset_eV": null, "reflectance_percent": {"450 nm": 43, "550 nm": 50, "633 nm": 53, "650 nm": 53}, "permittivity_at_633_nm": {"ε1": 2.1, "ε2": 22}, "dip_in_reflectance": {"wavelength_nm": 420, "reflectance_percent": 40}, "interband_ε2": {"0.5 eV": 37, "0.75 eV": 29, "1 eV": 24, "1.25 eV": 22, "1.5 eV": 22, "2 eV": 21, "3 eV": 12, "5 eV": 13}, "colour_CIELAB": {"L*": 76, "a*": -1, "b*": 8, "C*": 8}, "sunlight_absorbed_by_an_opaque_piece_percent": 46, "daylight_through_a_10_nm_film_percent": 24, "width_of_hyperbolic_range_eV": 0.0, "absorption_of_a_small_sphere_in_water_um2_per_um3": {"400 to 700 nm": 14, "700 to 1350 nm": 5.7}, "mean_interband_ε2_from_800_to_2500_nm": 26}, "structure": {"cell": {"a": 4.399, "c": 10.656}, "sites": [["La", "2a", 0, 0, 0], ["Ti", "2c", 0, 0.5, 0.25], ["Ta", "2d", 0, 0.5, 0.75], ["Ir", "4e", 0, 0, 0.3742]], "relaxed_in": "r²SCAN", "starting_structure": "a calculated one from the Alexandria database"}, "ground_state": {"method": "r²SCAN", "program": "dft", "energy_above_hull_meV_per_atom": 0, "magnetic_order": "none"}, "notes_on_the_results": {"notes": ["The free electrons' plasma energy is 3.96 eV (4.4 across c and 2.9 along c). The plasmon is given for light polarised across c, where the crystal conducts best. That polarisation's ε₁ first rises through zero at 1.40 eV, but with an ε₂ of 18 that is too damped to count as a plasmon. The lowest zero that is sharp, or has little loss, is the plasmon at 13.11 eV.", "Up to 8 eV, the mean ε₂ of the transitions between bands has a local peak of 15 at 3.4 eV. For light polarised across c, the ε₂ of the transitions between bands is already over 1 at 0.3 eV, the lowest energy that is looked at, so no onset is given. A clear window, in which it stays under 1 just above the plasmon, is looked for only where the plasmon lies under 5 eV.", "At 633 nm, by axis, ε is 2.4 + 17i across c and 1.6 + 33i along c. Depending on the polarisation, it reflects 49% across c and 61% along c, a contrast of 12 points.", "Between 0.5 and 5 eV, a small sphere of it in water absorbs with its most prominent peak at 2.84 eV, where its cross-section for each volume is 19 μm² per μm³ and ε is −0.42 + 12i for the polarisation that absorbs most. By 5 eV that cross-section has risen further, to 38. The sphere's plasmon needs ε₁ near −3.5 and a small ε₂.", "From 2.04 eV to 2.86 eV, ε₁ is negative for one polarisation and positive for another, and that is the widest of several such stretches. But to count as hyperbolic it has to be larger in size than ε₂ in both, and no such range is 0.05 eV wide. Within that stretch it comes nearest at 2.54 eV, where ε is 3.4 + 12i across c and −4.0 + 15i along c."]}, "run_times": {"this_property": ["r²SCAN single point with independent-particle optics (5 atoms, 576 k-points, 63 empty bands, k·p interpolation between the k-points): 8.7 min on 4 vCPUs (AMD EPYC)."]}}